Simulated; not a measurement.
{"formula": "SrPt5Ga2", "space_group": "Immm", "property": "optical response and colour of a metal", "method": {"name": "r²SCAN", "program": "dft", "known_error": "In our tests on 21 metals, its reflectance near 633 nm missed the measured one by 4 percentage points in the median, but by 19 to 28 in copper, TiN and AuAl₂, and in an earlier test by 38 in VN."}, "notes": ["The spectrum is that of independent particles, without local fields or spin–orbit coupling. The free electrons' damping isn't calculated, but taken as 0.1 eV. The transitions between bands are smeared by 0.1 eV, and their lifetimes, which would smooth peaks and dips, are left out.", "A reflectance is a flat surface's at normal incidence, and the colour is that of its mirror reflection in daylight. They and ε are means over polarisations. The film is free-standing and has that mean ε, and the sunlight is AM1.5G. The sphere is far smaller than the wavelength, and a value for a range is a mean over photon energy.", "The lowest plasmon is taken as the first energy at which ε₁ rises through zero with an ε₂ under 2, or under 5 if that zero is sharp. The strongest peak of energy loss can lie far higher. Over 8 eV ε₁ often grazes zero, so the plasmon can be many eV wide, and another zero could have counted. Its energy hasn't been tested against measurement."], "values": {"unscreened_plasma_energy_of_free_electrons_eV": 4.59, "least_unscreened_plasma_energy_over_polarisations_eV": 3.59, "polarisation_of_plasmon_and_onset": "along b", "lowest_plasmon_eV": 13.14, "interband_onset_eV": null, "reflectance_percent": {"450 nm": 61, "550 nm": 58, "633 nm": 58, "650 nm": 58}, "permittivity_at_633_nm": {"ε1": 0.21, "ε2": 26}, "interband_ε2": {"0.5 eV": 37, "0.75 eV": 28, "1 eV": 29, "1.25 eV": 25, "1.5 eV": 24, "2 eV": 26, "3 eV": 13, "5 eV": 4.8}, "colour_CIELAB": {"L*": 81, "a*": 0, "b*": -2, "C*": 2}, "sunlight_absorbed_by_an_opaque_piece_percent": 40, "daylight_through_a_10_nm_film_percent": 18, "width_of_hyperbolic_range_eV": 0.0, "absorption_of_a_small_sphere_in_water_um2_per_um3": {"400 to 700 nm": 14, "700 to 1350 nm": 5.1}, "mean_interband_ε2_from_800_to_2500_nm": 28}, "structure": {"cell": {"a": 3.951, "b": 7.188, "c": 10.003}, "sites": [["Sr", "2a", 0, 0, 0], ["Pt", "2d", 0.5, 0, 0.5], ["Pt", "8l", 0, 0.1946, 0.3539], ["Ga", "4j", 0.5, 0, 0.2548]], "relaxed_in": "r²SCAN", "starting_structure": "a calculated one from the Alexandria database"}, "ground_state": {"method": "r²SCAN", "program": "dft", "energy_above_hull_meV_per_atom": 22, "magnetic_order": "none"}, "notes_on_the_results": {"notes": ["The free electrons' plasma energy is 4.59 eV (4.8 along a, 5.2 along b and 3.6 along c). The plasmon is given for light polarised along b, where the crystal conducts best. That polarisation's ε₁ first rises through zero at 1.25 eV, but with an ε₂ of 19 that is too damped to count as a plasmon. The lowest zero that is sharp, or has little loss, is the plasmon at 13.14 eV.", "For light polarised along b, the ε₂ of the transitions between bands is already over 1 at 0.3 eV, the lowest energy that is looked at, so no onset is given. A clear window, in which it stays under 1 just above the plasmon, is looked for only where the plasmon lies under 5 eV.", "At 633 nm, by axis, ε is −0.40 + 24i along a, 0.79 + 31i along b and 0.24 + 24i along c. Depending on the polarisation, it reflects 57% along a, 60% along b and 57% along c, a contrast of 3 points.", "The absorption of a small sphere of it in water has no strong, clear peak between 0.5 and 5 eV, but rises to 81 μm² per μm³ by 5 eV. The sphere's plasmon needs ε₁ near −3.5 and a small ε₂.", "From 0.54 eV to 1.33 eV, ε₁ is negative for one polarisation and positive for another, and that is the widest of several such stretches. But to count as hyperbolic it has to be larger in size than ε₂ in both, and no such range is 0.05 eV wide. Within that stretch it comes nearest at 0.74 eV, where ε is −18 + 24i along a, −40 + 31i along b and 15 + 44i along c."]}, "run_times": {"this_property": ["r²SCAN single point with independent-particle optics (8 atoms, 540 k-points, 270-point k-mesh for the optics, 137 bands, k·p interpolation between the k-points): 2.2 min on 4 vCPUs (AMD EPYC)."]}}